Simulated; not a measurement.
{"formula": "NbMoPt14", "space_group": "P4/mmm", "property": "plasma frequency and Fermi velocity", "method": {"name": "r²SCAN", "program": "The DFT code and BoltzTraP2 26.3.1", "known_error": "In our tests on 28 metals, its plasma frequencies missed the measured ones by 13% in the median and were mostly too high, most of all in the magnets Fe and FeSn, at 1.7 and 2.6 times the measured."}, "notes": ["BoltzTraP2 interpolated the bands from 1326 irreducible k-points. The sums over the Fermi surface are at 300 K, without spin–orbit coupling. The plasma frequency is Drude's, unscreened. All electrons are taken to have one mean free path λ, which isn't calculated. Correlations that make electrons heavier are left out."], "values": {"plasma_frequency_eV": 4.44, "rms_fermi_velocity_1e5_m_per_s": 3.79, "resistivity_times_mean_free_path_1e-16_ohm_m2": 10.9, "lowest_plasma_frequency_eV": 2.89, "highest_plasma_frequency_eV": 5.04, "resistivity_times_mean_free_path_along_best_axis_1e-16_ohm_m2": 8.95, "resistivity_times_mean_free_path_along_worst_axis_1e-16_ohm_m2": 19.8}, "structure": {"cell": {"a": 5.567, "c": 7.932}, "sites": [["Nb", "1a", 0, 0, 0], ["Mo", "1c", 0.5, 0.5, 0], ["Pt", "1b", 0, 0, 0.5], ["Pt", "1d", 0.5, 0.5, 0.5], ["Pt", "2e", 0, 0.5, 0.5], ["Pt", "2f", 0, 0.5, 0], ["Pt", "8r", 0.2511, 0.2511, 0.2417]], "relaxed_in": "r²SCAN", "starting_structure": "a calculated one from the Alexandria database"}, "ground_state": {"method": "r²SCAN", "program": "dft", "energy_above_hull_meV_per_atom": 38, "magnetic_order": "none"}, "notes_on_the_results": {"notes": ["The plasma frequency is 5.04 eV in the ab plane and 2.89 along c, with a root mean square of 4.44. On their own k-mesh, these sums have 0.81 states per eV and atom at the Fermi level.", "The resistivity times λ is 8.95 × 10⁻¹⁶ Ω m² in the ab plane and 19.8 along c, with a harmonic mean of 10.9."]}, "run_times": {"this_property": ["r²SCAN single point with band energies, 11 runs (16 atoms, 245 k-points): from 12 s (bands at 40 k-points) to 84 s (bands at 220 k-points) on 16 vCPUs (Intel Xeon), summing to 7.7 min.", "BoltzTraP2, band interpolation and Boltzmann transport, 5 runs (16 atoms, 17 bands): from 3 s (40 irreducible k-points) to 19 s (1,326 irreducible k-points) on 4 vCPUs (AMD EPYC), summing to 40 s.", "Together these used 2.1 vCPU-hours."]}}